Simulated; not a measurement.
{"series": "XPS lines: the O vacancy in a stack of amorphous Al₂O₃ on amorphous SiO₂, by its depth at interface 2, amorphous Al₂O₃ over amorphous SiO₂", "what_changes": "its depth. The atom with the hole differs too, as each member says", "about": "These values are gathered from the members' own records, and the series may have further members that aren't given here. A pair of members is compared in the methods that have both. The methods disagree on it if two put it in opposite orders, each by more than any stated margin, and it's otherwise too close to tell if one is within that margin. Signs are counted likewise. A percentage is null where the mean size is within the margin. Agreement between methods doesn't show that they're right.", "quantities": [{"quantity": "the change that the defect makes in an atom's O 1s binding energy, in eV, with the defect in charge +2", "methods_and_checks": ["XPS binding energies by ΔSCF in VASP 6.6.1, with plane waves to 420 eV and PAW potentials, in the screened hybrid HSE06, the meta-GGA r²SCAN and the GGA PBEsol, each self-consistent. A binding energy is the total energy with one core electron taken from one atom, less the ground state's, with the atoms held. The valence electrons relax about the hole. The hole is spherical and has no spin, and the other core electrons are frozen, so there are no multiplets, spin–orbit splittings, satellites or widths. The structures were relaxed beforehand in our DFT code's HSE06. The runs have the one k-point (¼, ¼, ¼). The electron leaves the cell, and the hole's periodic images are removed by this study's own solution of Komsa and Pasquarello's model, with the layers' calculated optical permittivities. That leaves a lone hole at its nearest interface, with the thick layer on each side going on for ever, and with any layer of under 8.5 Å between them as it is. No layer has free carriers. The defect has the lowest form that a search found near its site, from starts that were built by rule or proposed by learned potentials. It's named as it was built, and its bonds show what it became. Only a few of the added and near atoms have a hole. Most near ones were picked for a bond to an added atom or for the largest change of their potential in our DFT code, so they aren't typical. Each charge has the spin that a search for lower electronic states found in our DFT code, and keeps it with the hole. Of the charges that stayed at the defect, those given are up to three that HSE06 has lowest as the Fermi level crosses the gap of amorphous Al₂O₃, with the one at its top, and the neutral one of a bare O vacancy. None under −4 was tried, and those over +4 only for some impurities and added protons. The defect's own images are removed by that model too, with static permittivities, and its cell is lined up with the clean stack at the far atoms. Each binding energy is calculated as a difference from the same line in a gas, and put on an absolute scale by the measured O 1s at 539.9 eV in H₂O (as given in Huang, J. Chem. Theory Comput., 20, 7990, 2024). A shift uses no measured value. The valence edge of amorphous Al₂O₃ is its bulk's, at the layer's middle in the clean stack, in each functional's own bands, and a crystal's includes spin–orbit coupling. Its distance from this cell's last filled level is our DFT code's, with r²SCAN's for PBEsol. A measurement from the Fermi level is higher by that level's height over the edge. Against measurements, this study's HSE06 values (r²SCAN's at metals) were off on average by 0.32 eV (28.4%) in 55 shifts of atoms at interfaces or defects (with the right sign in 50 of the 51 of 0.3 eV or more), 0.33 eV (12.1%) in 16 shifts between layers (with the right sign in 16 of the 16 of 0.3 eV or more) and 0.42 eV (42% of a typical shift of 1 eV) in 38 lines counted from another element's or from a metal's Fermi level. Our marks are 25% with nine right signs in ten for each of the first two groups, and 0.5 eV for the third. By those, the first misses. Without GeO₂'s values, whose miss led us to change Ge's PAW file, the first group was 0.29 eV (26.6%) off, and the first misses. 49 more measured values have no calculated one. A measured peak's assignment to a bonding is itself often inferred, and some were measured on another shell, as Ga's and Ge's 3d. Of the shifts in the first two groups, O's 12 were 0.50 eV (32.1%) off. As a test of the frozen core, HSE06's shifts between gas molecules were set against all-electron ΔSCF in PySCF: O 1s was, on average over 15 shifts, 0.02 eV (1%) off. Each value is one atom's, in one small model, and atoms of one bonding differ by a few tenths of an eV in a glass. The core is frozen but for the hole."], "members": [{"member": "a vacancy of O (built at O69), 2.9 Å into the amorphous SiO₂ from interface 2: O225, 3.6 Å from the defect's centre, with bonds to three Si", "HSE06": 3.18, "r²SCAN": 3.13, "PBEsol": 3.04}, {"member": "a vacancy of O (built at O227), 0.5 Å into the amorphous Al₂O₃ from interface 2: O225, 5.0 Å from the defect's centre, with bonds to two Si and one Al", "note": "With the defect in charge +2, 8 bonds beyond the defect's own atoms have formed or broken, so the changes include a rearrangement of the stack. "}, {"member": "a vacancy of O (built at O227), 0.5 Å into the amorphous Al₂O₃ from interface 2: O67, 2.1 Å from the defect's centre, with bonds to two Al", "note": "With the defect in charge +2, 8 bonds beyond the defect's own atoms have formed or broken, so the changes include a rearrangement of the stack. "}]}, {"quantity": "the change that the defect makes in an atom's O 1s binding energy, in eV, with the defect in charge 0", "methods_and_checks": ["XPS binding energies by ΔSCF in VASP 6.6.1, with plane waves to 420 eV and PAW potentials, in the screened hybrid HSE06, the meta-GGA r²SCAN and the GGA PBEsol, each self-consistent. A binding energy is the total energy with one core electron taken from one atom, less the ground state's, with the atoms held. The valence electrons relax about the hole. The hole is spherical and has no spin, and the other core electrons are frozen, so there are no multiplets, spin–orbit splittings, satellites or widths. The structures were relaxed beforehand in our DFT code's HSE06. The runs have the one k-point (¼, ¼, ¼). The electron leaves the cell, and the hole's periodic images are removed by this study's own solution of Komsa and Pasquarello's model, with the layers' calculated optical permittivities. That leaves a lone hole at its nearest interface, with the thick layer on each side going on for ever, and with any layer of under 8.5 Å between them as it is. No layer has free carriers. The defect has the lowest form that a search found near its site, from starts that were built by rule or proposed by learned potentials. It's named as it was built, and its bonds show what it became. Only a few of the added and near atoms have a hole. Most near ones were picked for a bond to an added atom or for the largest change of their potential in our DFT code, so they aren't typical. Each charge has the spin that a search for lower electronic states found in our DFT code, and keeps it with the hole. Of the charges that stayed at the defect, those given are up to three that HSE06 has lowest as the Fermi level crosses the gap of amorphous Al₂O₃, with the one at its top, and the neutral one of a bare O vacancy. None under −4 was tried, and those over +4 only for some impurities and added protons. The defect's own images are removed by that model too, with static permittivities, and its cell is lined up with the clean stack at the far atoms. Each binding energy is calculated as a difference from the same line in a gas, and put on an absolute scale by the measured O 1s at 539.9 eV in H₂O (as given in Huang, J. Chem. Theory Comput., 20, 7990, 2024). A shift uses no measured value. The valence edge of amorphous Al₂O₃ is its bulk's, at the layer's middle in the clean stack, in each functional's own bands, and a crystal's includes spin–orbit coupling. Its distance from this cell's last filled level is our DFT code's, with r²SCAN's for PBEsol. A measurement from the Fermi level is higher by that level's height over the edge. Against measurements, this study's HSE06 values (r²SCAN's at metals) were off on average by 0.32 eV (28.4%) in 55 shifts of atoms at interfaces or defects (with the right sign in 50 of the 51 of 0.3 eV or more), 0.33 eV (12.1%) in 16 shifts between layers (with the right sign in 16 of the 16 of 0.3 eV or more) and 0.42 eV (42% of a typical shift of 1 eV) in 38 lines counted from another element's or from a metal's Fermi level. Our marks are 25% with nine right signs in ten for each of the first two groups, and 0.5 eV for the third. By those, the first misses. Without GeO₂'s values, whose miss led us to change Ge's PAW file, the first group was 0.29 eV (26.6%) off, and the first misses. 49 more measured values have no calculated one. A measured peak's assignment to a bonding is itself often inferred, and some were measured on another shell, as Ga's and Ge's 3d. Of the shifts in the first two groups, O's 12 were 0.50 eV (32.1%) off. As a test of the frozen core, HSE06's shifts between gas molecules were set against all-electron ΔSCF in PySCF: O 1s was, on average over 15 shifts, 0.02 eV (1%) off. Each value is one atom's, in one small model, and atoms of one bonding differ by a few tenths of an eV in a glass. The core is frozen but for the hole."], "members": [{"member": "a vacancy of O (built at O69), 2.9 Å into the amorphous SiO₂ from interface 2: O225, 4.2 Å from the defect's centre, with bonds to two Si", "HSE06": -0.01, "r²SCAN": -0.01, "PBEsol": 0.0}, {"member": "a vacancy of O (built at O227), 0.5 Å into the amorphous Al₂O₃ from interface 2: O225, 5.2 Å from the defect's centre, with bonds to two Si", "HSE06": -0.04, "r²SCAN": -0.05, "PBEsol": -0.04}, {"member": "a vacancy of O (built at O227), 0.5 Å into the amorphous Al₂O₃ from interface 2: O67, 2.1 Å from the defect's centre, with bonds to three Al", "HSE06": -0.36, "r²SCAN": -0.35, "PBEsol": -0.34}], "agreement": {"margin": 0.1, "all methods": {"on_each_member's_sign": {"agree": 1, "disagree": 0, "too_close_to_tell": 2}, "on_each_pair's_order": {"agree": 2, "disagree": 0, "too_close_to_tell": 1}}, "r²SCAN against HSE06": {"on_each_member's_sign": {"agree": 1, "disagree": 0, "too_close_to_tell": 2}, "on_each_pair's_order": {"agree": 2, "disagree": 0, "too_close_to_tell": 1}, "mean_difference": 0.0, "mean_absolute_difference_as_percent_of_the_mean_size": 4.9, "mean_absolute_difference_in_changes_between_members_as_percent_of_their_mean_size": 5.7}, "PBEsol against HSE06": {"on_each_member's_sign": {"agree": 1, "disagree": 0, "too_close_to_tell": 2}, "on_each_pair's_order": {"agree": 2, "disagree": 0, "too_close_to_tell": 1}, "mean_difference": 0.01, "mean_absolute_difference_as_percent_of_the_mean_size": 7.3, "mean_absolute_difference_in_changes_between_members_as_percent_of_their_mean_size": 5.7}}}]}